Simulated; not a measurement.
{"step": "MoO2Br2* → MoO2Br* + Br*", "covered_by": "CO*, 8 in the cell, or 7.2 a nm²", "face": "Mo(321)", "about": "Part of a network of reactions for the thermal atomic layer deposition of Mo on itself. The slab was cut from the crystal at rev-vdW-DF2's lattice (a = 3.149 Å), and is 8.2 Å thick, with its lowest 45% of atoms held. It has narrow (110) terraces, between close-packed steps. In rev-vdW-DF2's tests of this slab with Cl, CO and an adatom, a finer k-mesh than the energies' moved an energy of adsorption by up to 0.02 eV (0.9%), a wider cell (where the site was the same) by 0.010 eV (0.5%), and more held layers by 0.007 eV (0.4%), where the percentages are of those energies' mean size.", "method": "Plane-wave PAW DFT in our DFT code. rev-vdW-DF2 made the structures and vibrations, from starts that learned potentials proposed, and r²SCAN+rVV10, optB88-vdW and RPBE are single points on those structures. optB88-vdW is close kin to rev-vdW-DF2, so their agreement shows little. RPBE has no dispersion, so it binds large fragments too weakly, to the slab and to each other. A star marks what is adsorbed. Energies are electronic, with no zero-point energy unless they say so. PET-MAD ran with D3 dispersion. The slab is Mo66, with its lowest 30 atoms held, in a cell of 1.11 nm² by 25 Å, with a dipole correction. Its k-mesh is 2×2 shifted for structures and 3×3 for energies, which are extrapolated from a Gaussian smearing of 0.2 eV. Each energy had a search for lower electronic states. rev-vdW-DF2's also tested for a magnet, and the other methods have spin only where it found one. In a bond or a structure the slab's atoms are marked (s) and the layer's (l), and z is from the slab's highest atom under the layer alone. Atoms count as bonded within 1.22 times the sum of their covalent radii plus 0.1 Å, and hollows of different stacking aren't told apart. Wavenumbers are with the slab held still, so by the reduced mass the stretch of a bond to one of its atoms is too low, by up to about half where that atom is much the lighter. The layer is held still too, so the stretch of a heavy atom's bond to one of its light atoms can be several times too low. The layer's copies are spectators, and whatever the equation names is added to them. Every structure has that same count, which stay whole on the slab but are arranged anew, and its energy is taken against the layer alone, as its own search arranged it, which needn't be the lowest way. What is added can squeeze the spectators into the rest of a small cell, which can cost more than on a wide face at this coverage. Only a metal atom that is added, bare or in a complex, may bond to spectators, and not if one of its ligands is their like. Any other bond to one counts as another species, and so as another step. Whether such a layer would form, or last at a process's temperature, isn't tested here. Each reactant and product is at its lowest found, in a cell of its own with the whole layer. But MoO2Br2* was sought by landing the free molecule, so a lower form may lie behind a barrier. A path may pass through such a form, and the values still count from the given one.", "the_layer_alone_in_rev-vdW-DF2": {"copies_by_their_bonds": {"C to 4 Mo; O to 1 Mo": 4, "C to 3 Mo; O to 2 Mo": 2, "C to 2 Mo; O to 1 Mo": 1, "C to 2 Mo": 1}}, "search": "The learned potential PET-MAD began 18 scans and 40 guesses with the bonds half made, tried tops in 64 further arrangements of the spectators, and refined the lowest. DFT tried 3 of its lowest paths, and a lower one may exist. Moves between sites, of the spectators too, are taken to be faster than the step.", "known_errors": ["Against 15 barriers of small molecules on Ru, Rh, Ir and NiAl, derived from measurements (three are those of functionals that match molecular beams, one of them RPBE), the mean absolute error was 0.41 eV (46% of the mean size) in rev-vdW-DF2, 0.50 (55%) in r²SCAN+rVV10, 0.35 (39%) in optB88-vdW and 0.16 (18%) in RPBE. On average rev-vdW-DF2 put the 7 from the gas 0.56 eV (77%) too low, the 5 splittings on the surface 0.29 eV (31%) too low and the 3 recombinations 0.28 eV (22%) too high. In rev-vdW-DF2, 29 differences between them of over 0.2 eV (0.87 on average) were 58% off, and 86% had the right sign. So rev-vdW-DF2 missed our pass mark (0.2 eV and 25%, with differences under 50% off and 85% right in sign). RPBE met it. Trends between faces are barely tested. No measured case had a halogen, a precursor or a large ligand, or was on Mo or a silicide.", "In all 26 whole reactions that were checked against tabulated enthalpies (of metal halides, carbonyls and RuO₄), all four methods put the way from the gaseous precursor to the film too far uphill, by a mean 1.6 to 1.9 eV a molecule (47% to 57% of the mean size). Their spread doesn't show this error, and how it's shared among the steps is unknown.", "That check is of clean faces. Among spectators only two values were checked, water's binding among O on Ru and CO's barrier to burning among O on Rh (with 0.44 of a layer, against the measured 0.5), and the mean absolute error was 0.18 eV (20% of the mean size) in rev-vdW-DF2, 0.33 (37%) in r²SCAN+rVV10, 0.18 (21%) in optB88-vdW and 0.27 (30%) in RPBE. These are too few for a pass.", "A lower arrangement may exist. A fragment that is no step's reactant has seldom had such a start.", "Of 161 random states and tops on covered faces, a search twice as long from another seed found one lower by over 0.1 eV for 29 (18%), by 1.12 eV at most, and only a higher one for 25. It found one for 1 of the 2 that had none.", "In 14 random cases with no spin in the narrower cells, VASP's r²SCAN+rVV10 gave the saddles' heights over their two ends within 0.008 eV of this program's on average (1.0% of their mean size), and 0.04 eV at worst."], "outcome": "The top is a saddle that was converged on DFT's forces, with a negative curvature along its mode. DFT relaxations from its two sides gave the structures before and after it. Those could stop at 0.05 eV/Å, so either may be a shelf and no true minimum.", "top_above_the_reactants_eV": {"covered": {"rev-vdW-DF2": 0.53, "r²SCAN+rVV10": 0.54, "optB88-vdW": 0.57, "RPBE": 0.72, "range": "0.19 eV, 32% of their mean size (0.04 eV without RPBE)"}}, "top_above_the_free_molecule_eV": {"covered": {"rev-vdW-DF2": -4.0, "r²SCAN+rVV10": -4.34, "optB88-vdW": -4.09, "RPBE": -1.73, "range": "2.61 eV, 74% of their mean size (0.34 eV without RPBE)", "signs": "agree"}}, "entrance": "PET-MAD pressed the molecule through the layer onto the slab and lifted it off in several ways, and DFT relaxed only the highest point of the lowest one or two, with the height of its centre held and springs that keep its bonds from stretching far, which can raise it. A point whose layer then moved by over 0.8 Å is passed over, so the easiest way in may be lower. It lay 4.1 Å from the slab, and at -0.26 eV against the free molecule in rev-vdW-DF2. So no clear barrier over the gas was seen, but the potential may hide one further in.", "rates": {"about": "By transition-state theory, at kT/h over the highest in free energy of the top and the two sides, with no tunnelling, diffusion or count of equivalent paths. Where two fragments meet, a constant is per site, and is to be multiplied by both coverages. The adsorbate's atoms vibrate harmonically on a rigid slab, with imaginary modes and those under 50 cm⁻¹ raised to that, which understates the entropy of what is loosely bound. They leave out the layer's own vibrations and the entropy of its arrangements. The products apart have no energy here, so no rise to them is counted.", "°C": [200, 300, 400], "forward": {"rev-vdW-DF2_zero_point_change_to_the_top_eV": -0.01, "rev-vdW-DF2_prefactor_over_the_top_at_300_°C_per_s": "3.5e+12", "log10_rate_constant_per_s": {"rev-vdW-DF2": [7.0, 8.0, 8.7], "r²SCAN+rVV10": [6.9, 7.9, 8.6], "optB88-vdW": [6.6, 7.6, 8.4], "RPBE": [5.0, 6.3, 7.2], "range": [2.0, 1.7, 1.5], "range_without_RPBE": [0.4, 0.4, 0.3]}}, "from_the_gas": {"about": "Of an ideal gas that is trapped at every collision, and then either leaves or takes this step, on 15 sites a nm². It assumes a free way to where the path begins, which may be a ready hole in the layer, so the real chance may be orders of magnitude lower.", "collisions_per_site_and_s_at_10_Pa": [4800.0, 4300.0, 4000.0], "log10_chance_per_collision_if_the_way_in_is_free": {"rev-vdW-DF2": [0.0, 0.0, 0.0], "r²SCAN+rVV10": [0.0, 0.0, 0.0], "optB88-vdW": [0.0, 0.0, 0.0], "RPBE": [0.0, 0.0, 0.0], "range": [0.0, 0.0, 0.0], "range_without_RPBE": [0.0, 0.0, 0.0]}}}, "in_rev-vdW-DF2": {"apart": {"MoO2Br2*": "Mo to 5 Mo; Br to 1 Mo; Br to 2 Mo; O to 3 Mo; O to 2 Mo"}, "along_the_path": {"before": {"eV_against_the_top_on_the_structures_mesh": -0.31, "parting_Mo1–Br2_Å": 2.66, "bonded": "Mo to 5 Mo; Br to 3 Mo; Br to 1 Mo; O to 2 Mo; O to 3 Mo"}, "top": {"eV_against_the_top_on_the_structures_mesh": 0.0, "parting_Mo1–Br2_Å": 3.75, "bonded": "Mo to 5 Mo; Br to 2 Mo; Br to 1 Mo; O to 2 Mo; O to 3 Mo"}, "after": {"eV_against_the_top_on_the_structures_mesh": -0.02, "parting_Mo1–Br2_Å": 4.15, "bonded": "Mo to 5 Mo; Br to 3 Mo; Br to 1 Mo; O to 2 Mo; O to 3 Mo"}}, "at_the_top": {"bonds_to_the_slab_Å": {"Mo1–Mo(s)": [2.52, 2.56, 2.76, 3.14, 3.22], "Br2–Mo(s)": [2.63, 2.64], "Br3–Mo(s)": [2.67], "O4–Mo(s)": [1.98, 2.12], "O5–Mo(s)": [2.1, 2.12, 2.18]}, "own_bonds_Å": {"Mo1–Br3": 2.52, "Mo1–O4": 2.08, "Mo1–O5": 2.06}, "bader_charge_e": -2.06, "bader_charges_e": {"Mo1": 0.92, "Br2": -0.44, "Br3": -0.42, "O4": -1.0, "O5": -1.1}, "work_function_eV": {"the_layer_alone": 5.71, "with_it": 5.65}, "wavenumbers_cm-1": "55 73 98 107 123 130 165 180 243 309 329 399 433 493 531", "to_the_nearest_spectators_Å": ["O4–C(l) 2.45", "Br3–O(l) 3.04", "Br2–C(l) 3.32"], "structure_Å": "Mo1 0.00 0.00 0.62; Br2 3.50 0.84 1.67; Br3 0.85 -1.87 2.09; O4 -2.00 -0.07 1.17; O5 -0.56 1.90 0.05; Mo(s) -1.73 1.28 -1.67; Mo(s) 0.29 -0.63 -1.80; Mo(s) 1.28 1.84 -1.00; Mo(s) -1.93 -1.46 -0.24; Mo(s) 0.16 -3.12 -0.17; Mo(s) 3.24 0.06 -0.84; Mo(s) 4.26 2.55 -0.17; Mo(s) -3.63 0.64 0.02; Mo(s) -0.67 3.72 -1.00; C(l) -3.21 2.04 1.49; O(l) 3.21 -3.52 1.12; C(l) 5.53 -1.74 1.15"}}, "notes": ["The clean face's top is no saddle."], "doubts": ["Some of these results are doubtful; see the notes after them."], "notes_on_the_results": {"doubts": ["On PET-MAD 9 of 56 starts of MoO2Br2* broke up, so it may split where it reaches the slab, as most of those starts put it in a ready hole in the layer. Its state is only the lowest that stayed whole.", "In rev-vdW-DF2 1 of 5 starts of MoO2Br2* on the clean face didn't stay as they were. The lowest of those became MoO2Br* + Br*, 0.12 eV below the given state, which may be short-lived.", "On PET-MAD 83 of 112 starts of MoO2Br2* on the clean face broke up, so it may split as it lands. Its state is only the lowest that stayed whole.", "On a rigid slab the saddle has no imaginary mode, so its lowest one is left out of the rates."]}, "run_times": ["a search for a fragment's layers with the learned potential PET-MAD (110 atoms): 4,876 s on 16 vCPUs (AMD EPYC).", "anneals by molecular dynamics, and relaxations with a learned potential, and not DFT (82 atoms): 76 s on one shared H100.", "relaxations with a learned potential, and not DFT (82 atoms): 2 s on one shared H100.", "rev-vdW-DF2 relaxation of a slab in our DFT code, 5 runs (82 atoms): 141 to 898 s each on 16 vCPUs (AMD EPYC, Intel Xeon).", "rev-vdW-DF2 single point on a slab in our DFT code, with a search for lower electronic states, 3 runs (82 to 87 atoms): 53 to 640 s each on 16 vCPUs (AMD EPYC, Intel Xeon).", "a search for a fragment's poses with the learned potential PET-MAD (71 atoms): 907 s on 16 vCPUs (Intel Xeon).", "a search for a step's saddles with the learned potential PET-MAD, 2 runs (71 to 87 atoms): 299 to 1,587 s each on 16 vCPUs (AMD EPYC, Intel Xeon).", "a search for a fragment's poses among spectators with the learned potential PET-MAD (87 atoms): 1,015 s on 16 vCPUs (Intel Xeon).", "rev-vdW-DF2 search for a saddle and its ends in our DFT code, with the learned potential PET-MAD choosing the steps (87 atoms): 2,631 s on 16 vCPUs (Intel Xeon).", "r²SCAN+rVV10 single point on a slab in our DFT code, with a search for lower electronic states, 2 runs (82 to 87 atoms): 181 to 192 s each on 16 vCPUs (AMD EPYC).", "optB88-vdW single point on a slab in our DFT code, with a search for lower electronic states, 2 runs (82 to 87 atoms): 80 to 89 s each on 16 vCPUs (AMD EPYC, Intel Xeon).", "RPBE single point on a slab in our DFT code, with a search for lower electronic states, 2 runs (82 to 87 atoms): 43 to 74 s each on 16 vCPUs (AMD EPYC).", "rev-vdW-DF2 force constants of an adsorbate by finite differences in our DFT code (87 atoms): 1,438 s on 16 vCPUs (Intel Xeon)."]}